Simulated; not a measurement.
{"formula": "Mn3Fe", "space_group": "Pmmm", "property": "a calculation that gave no result", "of": {"calculation": "the vibrations' shifts with pressure"}, "method": {"name": "the vibrations' shifts with pressure, for the crystal as relaxed in r²SCAN", "program": "dft"}, "notes": ["The remaining notes are on the crystal's structure and ground state.", "r²SCAN puts the magnetic metals Cr, Fe and Co too low in energy beside many of their compounds, so one that has been made can seem unstable, most of all where that element is among its competing phases.", "r²SCAN can give a metal moments that are too large, or that the real one lacks, and can choose the wrong order.", "r²SCAN's large moments on Mn made several metals' volumes over 5% too large in our tests."], "caution": "Some of these results are doubtful; see the notes after them.", "structure": {"cell": {"a": 2.854, "b": 3.25, "c": 5.704}, "sites": [["Mn", "1a", 0, 0, 0], ["Mn", "2t", 0.5, 0.5, 0.2575], ["Fe", "1c", 0, 0, 0.5]], "relaxed_in": "r²SCAN", "starting_structure": "a calculated one from the Materials Project"}, "ground_state": {"method": "r²SCAN", "program": "dft", "energy_above_hull_meV_per_atom": 40, "magnetic_order": "ferrimagnetic"}, "notes_on_the_results": {"notes": ["No shifts with pressure are given, since the cell's shape doesn't follow smoothly.", "The remaining notes are on the crystal's structure and ground state.", "The crystal's relaxation moved far from the starting structure."]}, "run_times": {"this_calculation": ["r²SCAN relaxation in a fixed cell, 8 runs (4 atoms, 4,032 k-points, spin-polarised): from 18 s (1 step) to 34 s (3 steps) on 16 vCPUs (AMD EPYC), summing to 3.4 min."]}}